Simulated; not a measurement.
{"formula": "Cs3AmO2Cl4", "space_group": "C2/c", "property": "orbital make-up of the electronic states", "method": {"name": "r²SCAN+rVV10, with Löwdin's projections of the states", "program": "our DFT code", "known_error": "In our tests on 61 crystals, our DFT code and VASP agreed within 0.05 eV on a centre and 1 point on a share nine times in ten, but another choice of orbitals often changes a share by 10 to 60% of itself, and typically moves a centre by 0.1 eV, or by 0.3 for an early metal's d and 0.7 for a metal's p."}, "notes": ["Our DFT code projects the states on free atoms' orbitals, made orthogonal by Löwdin's method, and our own script averages over energy, so counts and shares are approximate.", "A shell's centre is the mean energy of the middle 80% of its filled states, over all its element's atoms, and its marks are the means around their 10% and 90% points. Its count includes its share of the bonds, so a formally empty shell has one too.", "What a shell has below the lowest energy that is counted, as in the 2s bands of N, O and F, is left out, so its count can be short.", "Energies are from the valence-band top, and states are counted down to −12 eV, or −17 for Cs 5p. A shell may have gaps between its marks, so its centre is a mean and needn't be a level. Weight in a distant band can pull a mark far out, and the centre too.", "In reality the 5f states of Am are much changed by spin–orbit coupling and by correlation, which are left out, so their figures are only a rough guide.", "The shares of the highest filled and the lowest empty state are means over any states that are degenerate with them. Those within 0.3 eV can differ, since a flatter band nearby can outweigh that state.", "The rest of the states lies in shells that aren't named, such as most elements' outer s, or in no orbital, as between the atoms. Most metals' empty p shells aren't projected on, so their neighbours' counts and shares take in part of that weight.", "The empty d shell of Cs isn't projected on, so the other atoms' shares take in part of that weight.", "The d shell of Am is wide enough to take in part of the neighbours' states, so its weight in the filled states can be too high.", "These states are calculated without spin–orbit coupling, which would split Cs 5p.", "The remaining notes are on the crystal's structure and ground state.", "Nearly all the compounds of Am from which the hull is built are copies of like elements' compounds, so a missing competing phase is likelier than usual.", "A partly filled 5f shell has several states in r²SCAN, and a calculation can end in one that is up to 0.1 eV per atom above the lowest, with another gap and another ranking of the magnetic orders. In our tests against measurement, r²SCAN bound trivalent americium too weakly, by about 0.8 eV for each Am atom, and tetravalent by 0.4. So it can make americium divalent where it really isn't.", "r²SCAN puts the filled 5f levels of americium too high and the empty ones too low, so the real gap may be much wider than r²SCAN's, as it was by 1.5 to 2 eV in our tests of three dioxides.", "With spin–orbit coupling a gap in r²SCAN+rVV10 is usually too narrow, so it needn't be nearer the real one than the gap without.", "r²SCAN+rVV10 can choose the wrong magnetic order, or give one to a crystal that really has none."], "caution": "The crystal's structure or ground state is in some doubt; see the notes after the results.", "structure": {"cell": {"a": 15.628, "b": 7.101, "c": 12.592, "beta": 117.32}, "sites": [["Cs", "4e", 0, 0.0754, 0.25], ["Cs", "8f", 0.1485, 0.3093, 0.625], ["Am", "4c", 0.25, 0.25, 0], ["O", "8f", 0.1984, 0.1038, 0.868], ["Cl", "8f", 0.0965, 0.1799, 0.0458], ["Cl", "8f", 0.1543, 0.4442, 0.3636]], "relaxed_in": "r²SCAN+rVV10", "starting_structure": "a guess, made by putting other elements into another crystal's structure, with its cell estimated from like compounds, by learned potentials and a fit to DFT's volumes"}, "values": {"filled_shells": {"Cs 5p": {"electrons_per_atom": 6.0, "centre_eV": -7.44, "lower_mark_eV": -7.7, "upper_mark_eV": -6.9}, "Am 6d": {"electrons_per_atom": 1.5, "centre_eV": -3.69, "lower_mark_eV": -5.5, "upper_mark_eV": -2.6}, "Am 5f": {"electrons_per_atom": 6.1, "centre_eV": -1.43, "lower_mark_eV": -3.6, "upper_mark_eV": 0.0}, "O 2p": {"electrons_per_atom": 4.4, "centre_eV": -3.74, "lower_mark_eV": -4.4, "upper_mark_eV": -2.4}, "Cl 3p": {"electrons_per_atom": 5.6, "centre_eV": -2.29, "lower_mark_eV": -3.1, "upper_mark_eV": -1.8}}, "shares_within_0.3_eV_of_the_valence_band_top_percent": {"Am 5f": 84, "Cl 3p": 9, "O 2p": 5, "the rest": 2}, "shares_within_0.3_eV_of_the_conduction_band_bottom_percent": {"Am 5f": 66, "O 2p": 26, "Cl 3p": 5, "the rest": 3}, "shares_of_the_highest_filled_state_percent": {"Am 5f": 84, "Cl 3p": 9, "O 2p": 6, "the rest": 2}, "shares_of_the_lowest_empty_state_percent": {"Am 5f": 67, "O 2p": 25, "Cl 3p": 4, "the rest": 5}, "other_spins_edge_below_the_valence_band_top_eV": 1.44, "other_spins_edge_above_the_conduction_band_bottom_eV": 1.59, "top_and_bottom_have_opposite_spins": false}, "ground_state": {"method": "r²SCAN+rVV10", "program": "our DFT code", "energy_above_hull_meV_per_atom": 38, "magnetic_order": "ferromagnetic", "kind_of_order_is_decided_in_this_method": false}, "notes_on_the_results": {"notes": ["The highest energy at which Cs 5p holds most of the states is −7.21 eV, and the next band begins 2.65 eV above that.", "The remaining notes are on the crystal's structure and ground state.", "The ground state's moments on americium are the spins alone, without the orbital moments that spin–orbit coupling brings. The real moments on americium, and their order, may be quite different, or they may vanish.", "The magnetic order is undecided, since the lowest states are too close to rank with confidence. The spins lie 7.1 Å or more apart and hardly couple, so they would be paramagnetic at all but the lowest temperatures."]}, "run_times": {"this_property": ["Our DFT code, r²SCAN+rVV10 single point with density of states (20 atoms, 4×4×4 k-mesh, 9×9×9 k-mesh for the density of states, spin-polarised): 5.8 min on 16 vCPUs (Intel Xeon)."]}}